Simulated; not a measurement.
{"material": "amorphous SiO₂/largely crystalline HfO₂ with an oxide layer of 75% Ce and 25% Eu", "family": "dipole layers between amorphous silica and largely crystalline hafnia", "design": {"dopant": "Eu", "codopant": "Ce", "share": 75}, "added_cations_1e14_per_cm2": {"Ce": 5.44, "Eu": 1.81}, "method": "Learned potentials made this structure. NEP89 quenched the two films, and PET-MAD relaxed them, and then, with every mass set to 25 u, melted the middle of the stack at 5000 K, held it at 3200 K for 4.5 ps, cooled it to 1400 K in 9 ps and then to 100 K, and relaxed it. r²SCAN in VASP at 420 eV (PAW, Γ point, dipole correction) then relaxed it for up to 12 steps, towards 0.12 eV/Å. Atoms tagged 0 stayed where the potentials put them, and those tagged 2 moved as one body. A threshold shift is the vacuum step of a blank, which is the same stack with a layer of HfO₂, less this stack's. The learned potential is poor for open 4f shells, so it melted Y in place of Eu, and only the DFT relaxation tells the two apart. There Eu is trivalent, with its 4f electrons held in the core, so their levels are left out of the gap. Our DFT code has no PAW file of Eu, Gd or Yb with 4f in the core, so VASP calculated these cells. The undoped ones are our DFT code's.", "check_against_measurements": "This method missed its check: for six elements, differences between mean shifts were 0.32 V off, where 0.25 was allowed and predicting no change gives 0.44. That supports a large change's direction, and not its size. The other quantities are unchecked. No measured shift was compared for Ce. No measured shift was compared for Eu.", "limits": "There is no silicon channel, gate metal or fixed charge, and the layer was put at the interface by hand. The potentials have no explicit long-range electrostatics. PET-MAD's energies favour large dipoles more than r²SCAN's do, so it probably exaggerates differences between layers. The slab's free faces can set its gap. The melt's height is fixed by an assumed volume for each oxide, which the added thickness mostly repeats.", "note": "This is one small glass. Its step scatters from glass to glass by 0.6 to 1.2 V, depending on the layer, so only the mean of many is a prediction. A state's shares are of its weight inside VASP's PAW spheres, and another division would give other shares.", "zero_of_the_shifts": "The blank only adds HfO₂ to HfO₂, which should shift nothing, yet its vacuum step lies 0.26 ± 0.05 V from that of the stack with no layer, for an unknown cause. So the zero of these shifts is unsure by about that much, and those from the blank were mostly more negative than the measured ones.", "threshold_shift_of_all_cells_V": {"mean": -0.483, "standard_error": 0.062, "cells": 123, "mean_from_the_stack_with_no_layer": -0.203}, "r2SCAN": {"vacuum_step_hafnia_less_silica_eV": -1.349, "slab_gap_eV": 1.682, "highest_filled_state_shares": {"O": 0.85, "Si": 0.0, "Hf": 0.01, "Ce": 0.13, "Eu": 0.02}, "lowest_empty_state_shares": {"O": 0.01, "Si": 0.0, "Hf": 0.0, "Ce": 0.98, "Eu": 0.0}, "threshold_shift_V": 0.582, "largest_force_left_eV_per_angstrom": 1.088, "dopants": {"Ce": {"effective_coordination_number": 4.85, "oxygen_bond_angstrom": 2.215, "share_of_its_oxygens_on_Si": 0.21, "share_of_its_oxygens_on_Hf": 0.79}, "Eu": {"effective_coordination_number": 5.63, "oxygen_bond_angstrom": 2.36, "share_of_its_oxygens_on_Si": 0.31, "share_of_its_oxygens_on_Hf": 0.69}}, "Si_O_Si_bridges": 42, "oxygens_on_one_Si": 12, "O_O_bonds": 0}, "structure_from_the_learned_potentials": {"cell_angstrom": [10.5, 10.5, 30.0], "elements": "O Si Si O O Si Si O O Si O O O O O O Si Si O O O O O Si O O O O O Si O O Si Si Si O O O O O Si O Si O O Si O Si O O O O O O Si Si Si O Si O Si O O O O O Si Si Si O O O O O Hf O O O O O Hf O Hf O Hf O O O O Hf O O O O O Hf O Hf Hf O Hf O O Hf Hf O O O O Hf O O Hf O O Hf Hf O Hf Hf O Hf Hf O O O Hf O O O O Hf O Hf O O Hf Hf O O O O O O Ce O O O O O Ce Ce Ce O O Eu O O O O Ce Ce O O O O Eu", "tags": "10001001011011011111001100001111101001110010110010011001110010110010011122221221212122121122222112222121121211221221121211111121211221122211111111111111111111111111111", "positions_angstrom": [[3.49, 1.905, 10.158], [0.858, 0.258, 6.848], [0.683, 7.931, 6.5], [0.767, 7.976, 8.13], [7.969, 5.243, 11.806], [5.648, 7.048, 6.755], [1.409, 3.101, 6.913], [7.844, 6.716, 14.123], [6.904, 7.275, 5.702], [5.55, 4.4, 13.953], [8.551, 10.354, 11.767], [8.52, 2.298, 8.376], [5.254, 5.487, 12.802], [1.481, 3.402, 14.245], [2.857, 6.079, 8.22], [1.353, 7.746, 15.332], [1.14, 5.269, 11.504], [4.815, 1.054, 10.636], [8.552, 7.704, 11.356], [2.068, 8.9, 10.32], [10.346, 3.455, 6.655], [1.143, 9.414, 5.966], [4.476, 10.001, 10.166], [8.525, 9.222, 10.625], [4.306, 6.373, 6.099], [8.108, 4.556, 7.154], [7.948, 8.412, 7.787], [8.141, 2.042, 5.902], [6.884, 9.531, 13.527], [7.497, 2.527, 9.717], [10.305, 5.603, 10.628], [2.28, 6.227, 10.878], [2.902, 3.478, 15.079], [8.178, 8.204, 6.166], [3.65, 8.7, 10.736], [1.36, 10.481, 8.371], [1.685, 6.778, 5.972], [5.026, 1.125, 12.216], [7.077, 9.31, 9.832], [5.967, 4.968, 15.382], [8.206, 0.493, 6.456], [6.148, 6.028, 7.903], [8.14, 3.738, 12.474], [6.993, 0.261, 7.551], [1.599, 3.737, 11.061], [8.397, 10.148, 13.4], [1.627, 2.932, 8.5], [8.802, 3.104, 6.979], [9.919, 9.361, 9.838], [5.395, 8.51, 7.484], [6.852, 3.969, 9.405], [8.256, 2.718, 11.182], [0.81, 5.803, 12.977], [9.749, 0.4, 6.97], [2.838, 5.842, 6.626], [2.601, 3.22, 9.852], [8.833, 6.169, 10.792], [5.352, 7.514, 14.624], [6.639, 9.308, 8.219], [1.596, 1.596, 6.28], [0.016, 3.918, 14.733], [2.412, 4.269, 6.34], [4.322, 7.328, 10.022], [6.218, 1.532, 9.885], [9.667, 7.594, 5.977], [8.064, 9.692, 5.461], [3.385, 6.0, 9.731], [0.899, 9.18, 9.221], [7.376, 5.182, 8.471], [8.285, 6.188, 9.296], [9.431, 3.814, 13.474], [3.755, 4.409, 9.77], [4.517, 6.478, 22.727], [4.186, 8.228, 24.538], [3.038, 9.978, 24.112], [6.995, 4.728, 24.492], [5.849, 4.648, 20.926], [9.44, 8.231, 24.536], [7.038, 9.981, 22.533], [3.177, 10.473, 18.4], [0.374, 1.228, 23.006], [8.295, 4.587, 20.177], [5.631, 4.727, 23.014], [8.582, 9.76, 19.333], [3.041, 2.978, 24.11], [1.743, 4.733, 24.488], [5.714, 2.989, 18.939], [7.044, 6.472, 22.531], [9.911, 2.952, 15.907], [7.022, 6.592, 15.987], [4.514, 2.978, 22.719], [4.512, 9.981, 22.728], [9.765, 6.482, 22.723], [1.742, 1.228, 24.478], [9.439, 4.733, 24.539], [2.022, 9.86, 20.379], [6.271, 8.044, 17.113], [8.294, 6.478, 24.116], [5.629, 1.23, 23.017], [9.437, 1.224, 24.534], [8.292, 2.979, 24.121], [3.201, 2.965, 18.842], [1.789, 2.982, 22.526], [1.831, 2.98, 20.395], [4.444, 4.623, 19.31], [7.044, 2.979, 22.534], [3.072, 1.174, 20.698], [9.765, 2.982, 22.73], [0.536, 1.266, 20.907], [7.167, 2.948, 20.336], [9.758, 9.978, 22.717], [6.998, 8.228, 24.484], [4.465, 1.323, 19.251], [1.789, 9.975, 22.525], [1.793, 6.478, 22.526], [9.706, 1.058, 19.313], [7.098, 6.343, 20.366], [4.183, 1.233, 24.538], [6.997, 10.102, 20.449], [3.041, 6.477, 24.114], [3.109, 4.743, 20.767], [2.026, 6.347, 16.746], [1.826, 6.441, 20.28], [8.949, 7.627, 16.303], [0.609, 4.73, 20.669], [0.71, 10.085, 18.884], [0.38, 4.732, 23.011], [3.147, 8.189, 20.143], [1.745, 8.23, 24.483], [8.407, 2.459, 18.402], [0.702, 8.164, 20.858], [8.292, 9.978, 24.114], [6.995, 1.232, 24.493], [8.441, 1.661, 16.296], [6.222, 8.219, 20.804], [4.185, 4.724, 24.533], [0.378, 8.232, 23.008], [5.627, 8.229, 23.014], [2.898, 2.234, 16.067], [5.77, 1.276, 20.915], [5.716, 6.201, 18.935], [5.759, 10.247, 18.898], [8.288, 1.306, 20.739], [3.08, 5.987, 18.547], [10.042, 7.176, 14.31], [3.391, 7.83, 16.705], [3.924, 8.484, 12.323], [2.978, 4.923, 15.801], [8.601, 6.96, 19.237], [4.022, 10.403, 14.909], [6.16, 7.434, 12.79], [4.675, 8.254, 18.381], [5.58, 1.024, 14.311], [8.039, 5.154, 17.116], [6.46, 1.536, 16.156], [3.387, 8.463, 14.548], [9.719, 0.415, 17.134], [0.608, 2.55, 18.695], [8.339, 0.989, 14.314], [0.18, 5.308, 15.626], [9.703, 8.386, 18.111], [9.506, 4.653, 18.309], [6.788, 3.427, 13.353], [4.273, 3.344, 14.132], [9.636, 9.205, 13.817], [0.669, 6.533, 18.34], [1.618, 1.111, 17.269]]}, "structure_after_r2SCAN": {"cell_angstrom": [10.5, 10.5, 30.0], "elements": "O Si Si O O Si Si O O Si O O O O O O Si Si O O O O O Si O O O O O Si O O Si Si Si O O O O O Si O Si O O Si O Si O O O O O O Si Si Si O Si O Si O O O O O Si Si Si O O O O O Hf O O O O O Hf O Hf O Hf O O O O Hf O O O O O Hf O Hf Hf O Hf O O Hf Hf O O O O Hf O O Hf O O Hf Hf O Hf Hf O Hf Hf O O O Hf O O O O Hf O Hf O O Hf Hf O O O O O O Ce O O O O O Ce Ce Ce O O Eu O O O O Ce Ce O O O O Eu", "tags": "10001001011011011111001100001111101001110010110010011001110010110010011122221221212122121122222112222121121211221221121211111121211221122211111111111111111111111111111", "positions_angstrom": [[3.423, 1.854, 10.142], [0.858, 0.258, 6.848], [0.683, 7.931, 6.5], [0.767, 7.976, 8.13], [7.733, 5.123, 11.671], [5.648, 7.048, 6.755], [1.409, 3.101, 6.913], [7.456, 6.181, 14.027], [6.904, 7.275, 5.702], [5.011, 4.049, 13.615], [8.472, 10.163, 11.822], [8.52, 2.298, 8.376], [4.653, 5.295, 12.633], [1.039, 2.915, 13.961], [2.857, 6.079, 8.22], [0.67, 7.249, 15.586], [1.28, 5.261, 11.667], [4.744, 0.963, 10.55], [8.419, 7.586, 11.312], [2.083, 8.864, 10.284], [10.346, 3.455, 6.655], [1.143, 9.414, 5.966], [4.46, 9.935, 9.948], [8.491, 9.119, 10.623], [4.306, 6.373, 6.099], [8.108, 4.556, 7.154], [7.948, 8.412, 7.787], [8.141, 2.042, 5.902], [6.56, 9.253, 13.389], [7.424, 2.48, 9.65], [10.256, 5.62, 11.2], [2.232, 6.223, 10.782], [2.47, 2.83, 14.767], [8.178, 8.204, 6.166], [3.676, 8.654, 10.61], [1.36, 10.481, 8.371], [1.685, 6.778, 5.972], [4.862, 0.856, 12.132], [7.064, 9.284, 9.816], [5.323, 4.5, 15.124], [8.206, 0.493, 6.456], [6.148, 6.028, 7.903], [7.809, 3.598, 12.349], [6.993, 0.261, 7.551], [1.622, 3.745, 11.087], [8.071, 9.893, 13.393], [1.627, 2.932, 8.5], [8.802, 3.104, 6.979], [9.92, 9.298, 9.886], [5.395, 8.51, 7.484], [6.852, 3.969, 9.405], [8.162, 2.586, 11.111], [1.362, 5.826, 13.186], [9.749, 0.4, 6.97], [2.838, 5.842, 6.626], [2.584, 3.197, 9.853], [8.769, 6.058, 10.832], [5.108, 7.154, 14.501], [6.639, 9.308, 8.219], [1.596, 1.596, 6.28], [-0.379, 3.354, 14.616], [2.412, 4.269, 6.34], [4.368, 7.243, 9.981], [6.114, 1.523, 9.807], [9.667, 7.594, 5.977], [8.064, 9.692, 5.461], [3.394, 5.945, 9.707], [0.899, 9.18, 9.221], [7.376, 5.182, 8.471], [8.502, 6.03, 9.247], [9.03, 3.634, 13.422], [3.758, 4.36, 9.736], [3.599, 5.629, 22.284], [3.269, 7.378, 24.095], [2.121, 9.129, 23.669], [6.078, 3.879, 24.049], [4.952, 3.833, 20.484], [8.522, 7.382, 24.092], [6.121, 9.132, 22.09], [2.402, 9.689, 18.012], [-0.543, 0.379, 22.563], [7.452, 3.788, 20.002], [4.714, 3.878, 22.571], [7.874, 8.945, 19.046], [2.124, 2.128, 23.667], [0.826, 3.884, 24.045], [4.91, 2.139, 18.519], [6.127, 5.623, 22.088], [9.68, 2.285, 15.754], [6.543, 5.901, 15.847], [3.597, 2.129, 22.276], [3.595, 9.132, 22.285], [8.848, 5.632, 22.28], [0.824, 0.379, 24.035], [8.522, 3.884, 24.096], [1.216, 9.124, 19.963], [5.874, 7.315, 17.084], [7.377, 5.629, 23.672], [4.712, 0.381, 22.574], [8.52, 0.375, 24.091], [7.375, 2.13, 23.678], [2.371, 2.087, 18.351], [0.871, 2.133, 22.083], [1.052, 2.161, 20.001], [3.67, 3.77, 18.836], [6.127, 2.13, 22.091], [2.274, 0.388, 20.315], [8.847, 2.133, 22.287], [-0.274, 0.388, 20.498], [6.337, 2.13, 19.947], [8.841, 9.129, 22.274], [6.08, 7.379, 24.041], [3.678, 0.493, 18.854], [0.871, 9.126, 22.082], [0.876, 5.628, 22.083], [8.892, 0.31, 18.911], [6.272, 5.493, 19.962], [3.266, 0.384, 24.095], [6.207, 9.283, 20.029], [2.124, 5.628, 23.67], [2.289, 3.841, 20.29], [1.456, 5.587, 16.546], [1.134, 5.675, 19.956], [8.45, 6.831, 16.212], [-0.22, 3.929, 20.293], [-0.039, 9.398, 18.405], [-0.538, 3.883, 22.568], [2.346, 7.465, 19.813], [0.828, 7.381, 24.04], [7.655, 1.876, 18.21], [-0.161, 7.378, 20.353], [7.375, 9.128, 23.671], [6.078, 0.383, 24.05], [7.754, 1.387, 16.063], [5.388, 7.381, 20.316], [3.268, 3.875, 24.09], [-0.539, 7.383, 22.564], [4.71, 7.38, 22.571], [2.566, 1.354, 15.428], [4.94, 0.433, 20.507], [5.046, 5.243, 18.419], [5.0, 9.474, 18.476], [7.436, 0.478, 20.333], [2.454, 5.369, 18.326], [9.579, 6.752, 14.309], [3.026, 6.786, 16.229], [3.954, 8.42, 12.185], [2.432, 3.975, 15.928], [7.9, 6.03, 18.952], [3.162, 9.385, 14.718], [5.958, 7.161, 12.688], [4.019, 7.437, 18.009], [4.608, 0.227, 14.219], [7.603, 4.216, 16.639], [5.848, 0.896, 15.782], [2.834, 7.361, 14.07], [8.798, -0.053, 16.852], [-0.19, 1.843, 18.41], [8.074, 0.783, 14.176], [-0.194, 4.757, 15.431], [9.166, 7.575, 18.039], [8.859, 3.957, 18.279], [6.37, 3.306, 13.012], [3.764, 2.954, 13.748], [9.175, 8.818, 13.942], [0.043, 5.684, 18.141], [0.925, 0.558, 16.776]]}, "run_times": ["melt and quench of 2 cells with the learned potential PET-MAD, 64 runs (167 atoms): 2,068 to 5,262 s each on 4 vCPUs (AMD EPYC, Intel Xeon).", "r²SCAN relaxation in VASP, 128 runs (167 atoms): 1,281 to 13,931 s each on 16 vCPUs (AMD EPYC, Intel Xeon).", "HSE06 single point in VASP, 4 runs (167 atoms): 1,666 to 3,541 s each on 16 vCPUs (AMD EPYC, Intel Xeon)."]}